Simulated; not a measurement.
{"formula": "MnAu", "space_group": "P4/mmm", "property": "electric field gradients and quadrupole couplings", "method": {"name": "r²SCAN", "program": "dft", "known_error": "These runs use the DFT code's usual PAW data, as the ground state did."}, "notes": ["The gradients are for atoms at rest. Vzz is the tensor's principal value of largest size. A coupling is the size of eQVzz/h, for the isotope's tabulated quadrupole moment Q (Stone, IAEA, INDC(NDS)-0833, 2021).", "Spin–orbit coupling is left out, which can move the gradients at and beside Au. In our tests it moved some heavy elements' by next to nothing, and Bi's in Bi₂Se₃ by over half.", "The gradients are those of the magnetic state, whose order, uneven filling of the orbitals or slight distortion can give a site a gradient or an asymmetry that the structure's symmetry forbids. Where it makes a site's atoms differ, the largest is given. An NQR line leaves out the hyperfine field of that order, which would split it.", "The remaining notes are on the crystal's structure and ground state.", "r²SCAN can give a metal moments that are too large, or that the real one lacks, and can choose the wrong order.", "r²SCAN's large moments on Mn made several metals' volumes over 5% too large in our tests."], "caution": "Some of these results are doubtful; see the notes after them.", "values": {"sites": {"Mn": {"Vzz_1e21_V_per_m2": 0.2, "asymmetry": 0.0, "isotope": "55Mn", "quadrupole_coupling_size_MHz": 1.57, "highest_NQR_line_MHz": 0.47}, "Au": {"Vzz_1e21_V_per_m2": -5.7, "asymmetry": 0.0, "Vzz_axis": "along c (towards a neighbouring Au)", "isotope": "197Au", "quadrupole_coupling_size_MHz": 75.3, "highest_NQR_line_MHz": 37.7}}}, "structure": {"cell": {"a": 3.283, "c": 3.052}, "sites": [["Mn", "1a", 0, 0, 0], ["Au", "1d", 0.5, 0.5, 0.5]], "relaxed_in": "r²SCAN", "starting_structure": "a calculated one from the Materials Project"}, "ground_state": {"method": "r²SCAN", "program": "dft", "energy_above_hull_meV_per_atom": 0, "magnetic_order": "antiferromagnetic"}, "notes_on_the_results": {"notes": ["By Löwdin's projections in the DFT code, Au's d orbitals hold 9.70 electrons, and dxy + dx²−y² − (dxz + dyz)/2 − dz² is 0.00, with z along the axis of Vzz. These counts move charge from anions to cations, so they compare only between sites with like neighbours, and to about 0.03 electron. A positive imbalance makes Vzz more positive, but uneven p orbitals, which aren't counted, often outweigh it.", "The gradient at Au is less sure than the known error says. Those of linear gold(I) were 11 to 38% too small, and those of square-planar gold(III) up to 1.9 mm/s off, most of all where the measured one is near zero.", "At Mn, a coarser mesh of k-points may change the gradient by up to a quarter, or by 0.04 × 10²¹ V/m² where it is small.", "The remaining notes are on the crystal's structure and ground state.", "The crystal's relaxation began in space group Pm-3m with 2 atoms in the primitive cell, and didn't keep that symmetry."]}, "run_times": {"this_property": ["r²SCAN single point with electric field gradients (4 atoms, 14,976 k-points, spin-polarised): 70 s on 16 vCPUs (Intel Xeon).", "r²SCAN single point with electric field gradients on a coarser k-mesh as a check (4 atoms, 5,832 k-points, spin-polarised): 1.7 min on 4 vCPUs (Intel Xeon).", "r²SCAN single point (4 atoms, 3,150 k-points, spin-polarised): 37 s on 4 vCPUs (AMD EPYC).", "Together these used 28 vCPU-minutes."]}}